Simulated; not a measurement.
{"formula": "HfZr", "space_group": "P-6m2", "property": "plasma frequency and Fermi velocity", "method": {"name": "r²SCAN", "program": "The DFT code and BoltzTraP2 26.3.1", "known_error": "In our tests on 28 metals, its plasma frequencies missed the measured ones by 13% in the median and were mostly too high, most of all in the magnets Fe and FeSn, at 1.7 and 2.6 times the measured."}, "notes": ["BoltzTraP2 interpolated the bands from 308 irreducible k-points. The sums over the Fermi surface are at 300 K, without spin–orbit coupling. The plasma frequency is Drude's, unscreened. All electrons are taken to have one mean free path λ, which isn't calculated. Correlations that make electrons heavier are left out."], "structure": {"cell": {"a": 3.22, "c": 5.104}, "sites": [["Hf", "1a", 0, 0, 0], ["Zr", "1d", "1/3", "2/3", 0.5]], "relaxed_in": "r²SCAN", "starting_structure": "a calculated one from the Materials Project"}, "values": {"plasma_frequency_eV": 3.93, "rms_fermi_velocity_1e5_m_per_s": 4.57, "resistivity_times_mean_free_path_1e-16_ohm_m2": 15.3, "lowest_plasma_frequency_eV": 3.8, "highest_plasma_frequency_eV": 4.0, "resistivity_times_mean_free_path_along_best_axis_1e-16_ohm_m2": 14.7, "resistivity_times_mean_free_path_along_worst_axis_1e-16_ohm_m2": 15.6}, "ground_state": {"method": "r²SCAN", "program": "dft", "energy_above_hull_meV_per_atom": 31, "magnetic_order": "none"}, "notes_on_the_results": {"notes": ["The plasma frequency is 4.00 eV in the ab plane and 3.80 along c, with a root mean square of 3.93. On their own k-mesh, these sums have 0.65 states per eV and atom at the Fermi level.", "The resistivity times λ is 15.6 × 10⁻¹⁶ Ω m² in the ab plane and 14.7 along c, with a harmonic mean of 15.3."]}, "run_times": {"this_property": ["r²SCAN single point with band energies, 3 runs (2 atoms, 1,152 k-points): from 12 s (bands at 120 k-points) to 22 s (bands at 320 k-points) on 4 vCPUs (Intel Xeon), summing to 48 s.", "BoltzTraP2, band interpolation and Boltzmann transport, 2 runs (2 atoms, 4 bands): 7 s (120 irreducible k-points) and 8 s (308 irreducible k-points) on 4 vCPUs (AMD EPYC).", "Together these used 4.2 vCPU-minutes."]}}